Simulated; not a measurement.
{"material": "amorphous Ge₃₅Te₅₂S₁₃", "family": "selector and phase-change alloys", "design": {"base": "Te", "second": "Ge", "second_percent": 35, "third": "S", "third_percent": 13, "fourth": null, "fourth_percent": 0}, "nominal_atomic_percent": {"Ge": 35.0, "S": 13.0, "Te": 52.0}, "method": "One cell of this glass, which learned potentials quenched from the melt and DFT then relaxed. One cell's values scatter about the glass's. The melts were cooled under a load, which was chosen to bring six trial glasses near their measured densities. So fast a quench leaves more disorder than a real glass has, and the composition may really crystallise or unmix. VASP then calculated the cells in r²SCAN+rVV10 at one k-point, without spin. A cell counts as relaxed if no force is over 0.15 eV/Å. A learned potential proposes how the ions follow a strain or a field, and directions in which it slides are pinned. That can leave one cell's modulus a fifth too high. The moduli are Voigt's averages, an upper bound. Neighbours are counted within 0.4 Å of the sum of their covalent radii but not across four-membered rings, and their means are over the atoms. The mean bond length averages each kind of bond's median. The formation energy is from the elements' crystals and molecules, whose runs had their own cutoff and k-meshes, with no correction. The electrons' responses are plain r²SCAN's. The spectrum is of independent electrons on a finer mesh, with the empty bands raised by HSE06's shift. Tauc's line is fitted where α is 100,000 to 400,000 per cm. The index is at 1550 nm, from that spectrum alone. The index leaves out the defects' absorption, below the Tauc gap or under 0.25 eV in r²SCAN. A nearly gapless cell's index can be a fifth from the others'.", "check_against_measurements": {"summary": "Against measurements on chalcogenide films and glasses, this method's mean error, and its root-mean-square error in a change, were: density 3% low and 4% (32 cases, and 1 with no value); Young's modulus 14% low and 20% (32 cases); index 7% high and 11% (18 cases); dielectric constant κ 4% high and 24% (8 cases, and 2 with no value); Tauc gap 22% low and 29% (27 cases). Over amorphous materials of all sorts, they were 1% high and 2% for 50 bond lengths, and 1% high and 13% for 53 coordination numbers. Between like materials the Tauc gap did no better than predicting no change. There were too few cases to judge dielectric constant κ. No formation energy or thermal conductivity was compared.", "properties": {"density": {"bar": "met", "least_change_taken_as_resolved": "10%"}, "Young's modulus": {"bar": "missed, with an error in a change of 20%, against a bar of 13% and 44% for predicting no change", "least_change_taken_as_resolved": "22%"}, "refractive index": {"bar": "missed, with an error in a change of 11%, against a bar of 3.5% and 22% for predicting no change", "least_change_taken_as_resolved": "13%"}, "mean bond length": {"bar": "missed, with an error in a change of 2.7% among films, against a bar of 2% and 22% for predicting no change", "least_change_taken_as_resolved": "4%"}, "mean coordination number": {"bar": "missed, with an error in a change of 13% (15% among films), against a bar of 10% and 69% for predicting no change", "least_change_taken_as_resolved": "17%"}}, "failed": {"Tauc gap, between like materials": "an error in a change of 29%, against a bar of 9% and 24% for predicting no change"}}, "atoms_in_the_cell": {"Ge": 35, "S": 13, "Te": 52}, "density_g_per_cm3": 5.057, "youngs_modulus_gpa": 25.379, "mean_coordination": 2.68, "mean_bond_length_angstrom": 2.583, "formation_energy_ev_per_atom": -0.01, "static_dielectric_constant": 20.711, "refractive_index": 4.037, "tauc_gap_ev": 0.597, "bulk_modulus_gpa": 17.642, "shear_modulus_gpa": 10.069, "electronic_dielectric_constant": 13.273, "hse06_gap_between_levels_at_gamma_ev": 0.885, "failures": [], "structure_from_the_learned_potential": {"cubic_cell_side_angstrom": 14.678, "positions_angstrom": {"Ge": [[6.955, 4.887, 14.138], [14.625, 13.59, 9.226], [3.121, 14.014, 1.689], [5.741, 4.145, 6.908], [3.023, 9.619, 4.968], [5.887, 12.738, 14.562], [4.17, 8.036, 6.543], [4.077, 8.5, 12.605], [10.053, 11.149, 12.911], [13.555, 1.874, 11.038], [2.761, 12.773, 5.517], [7.383, 8.84, 5.141], [2.193, 4.266, 7.11], [4.579, 6.075, 10.191], [10.44, 4.17, 12.54], [13.919, 2.313, 6.802], [11.116, 1.322, 2.447], [13.508, 10.0, 14.185], [7.889, 6.305, 3.023], [7.214, 12.97, 11.293], [10.901, 8.661, 3.405], [13.47, 3.13, 0.016], [14.218, 11.676, 2.598], [9.043, 13.298, 7.945], [14.383, 8.268, 4.308], [13.123, 9.579, 11.759], [7.935, 2.83, 3.177], [12.107, 14.239, 5.504], [7.573, 9.272, 0.052], [4.338, 0.75, 12.88], [4.02, 13.58, 9.205], [13.692, 6.441, 7.159], [2.315, 2.527, 1.481], [11.35, 0.879, 8.253], [2.304, 11.02, 10.839]], "S": [[5.979, 0.283, 14.462], [2.754, 10.322, 12.889], [5.595, 11.94, 12.478], [6.263, 8.66, 7.063], [10.816, 1.291, 5.936], [4.03, 12.12, 1.002], [6.187, 8.027, 3.48], [0.76, 7.309, 6.017], [11.419, 10.921, 11.136], [9.18, 0.572, 8.978], [1.245, 2.947, 5.633], [8.41, 9.617, 12.638], [14.196, 0.109, 6.006]], "Te": [[6.082, 4.338, 2.053], [9.068, 7.259, 0.842], [1.229, 13.666, 3.459], [1.858, 0.586, 14.455], [12.457, 7.118, 11.073], [1.306, 10.902, 6.527], [2.864, 4.665, 0.111], [12.599, 9.844, 5.267], [12.944, 14.071, 11.316], [11.807, 13.251, 3.142], [11.583, 12.652, 7.591], [7.289, 5.679, 8.272], [4.034, 3.081, 8.619], [4.372, 10.977, 9.212], [5.121, 8.34, 0.299], [7.737, 11.552, 1.343], [2.43, 6.642, 12.005], [9.454, 7.254, 5.285], [10.083, 4.185, 2.85], [14.401, 7.814, 0.51], [5.991, 8.327, 10.88], [12.31, 4.955, 5.494], [4.794, 11.479, 4.601], [12.106, 8.123, 8.432], [7.928, 11.389, 9.348], [2.077, 13.646, 11.02], [8.53, 0.517, 2.22], [8.962, 10.926, 5.028], [3.979, 5.564, 5.439], [8.505, 2.716, 13.506], [12.796, 6.525, 3.115], [14.641, 3.246, 2.392], [0.443, 5.151, 8.899], [6.016, 0.347, 10.151], [11.541, 3.338, 10.269], [9.126, 6.106, 11.355], [3.39, 0.162, 6.991], [12.059, 5.323, 14.217], [0.45, 3.179, 12.657], [1.676, 8.904, 2.731], [7.898, 13.407, 5.598], [9.229, 13.627, 12.754], [6.982, 2.255, 5.608], [7.528, 3.934, 10.54], [4.113, 1.374, 3.04], [2.95, 7.761, 8.775], [0.086, 10.132, 9.783], [0.648, 1.616, 9.13], [4.691, 3.534, 13.005], [11.179, 10.655, 0.503], [11.951, 1.068, 14.545], [0.133, 12.168, 14.671]]}}, "structure_relaxed_by_dft": {"cubic_cell_side_angstrom": 14.66, "positions_angstrom": {"Ge": [[7.178, 4.759, 14.001], [0.09, 13.554, 9.225], [3.161, 14.027, 1.714], [5.733, 4.279, 6.944], [2.898, 9.73, 4.873], [5.873, 12.768, 14.564], [4.011, 8.082, 6.427], [3.976, 8.454, 12.631], [10.043, 11.034, 13.018], [13.576, 1.92, 10.968], [2.607, 12.89, 5.563], [7.471, 8.657, 5.201], [2.168, 4.267, 7.098], [4.4, 6.148, 10.119], [10.395, 4.069, 12.436], [13.976, 2.263, 6.78], [11.266, 1.323, 2.558], [13.598, 9.892, 14.164], [7.395, 6.545, 2.766], [7.282, 12.961, 11.355], [10.747, 8.378, 3.241], [13.511, 3.226, 0.029], [14.202, 11.758, 2.684], [9.078, 13.212, 8.037], [14.346, 8.237, 4.158], [13.122, 9.487, 11.744], [8.056, 2.87, 3.413], [12.046, 14.185, 5.567], [7.406, 9.318, 0.057], [4.423, 0.766, 12.806], [4.128, 13.498, 9.264], [13.676, 6.457, 7.072], [2.485, 2.614, 1.445], [11.449, 0.767, 8.398], [2.254, 11.037, 10.842]], "S": [[6.02, 0.322, 14.472], [2.725, 10.327, 12.895], [5.585, 11.959, 12.48], [6.126, 8.641, 7.017], [10.833, 1.304, 6.019], [4.032, 12.106, 1.032], [6.07, 8.272, 3.443], [0.752, 7.337, 5.903], [11.363, 10.805, 11.217], [9.265, 0.49, 9.098], [1.343, 2.879, 5.612], [8.288, 9.641, 12.644], [14.178, 0.007, 6.036]], "Te": [[6.082, 4.264, 2.298], [8.919, 7.261, 0.733], [1.202, 13.875, 3.433], [1.911, 0.624, 14.474], [12.494, 7.03, 10.912], [1.103, 10.94, 6.386], [2.965, 4.724, 14.641], [12.388, 9.677, 5.065], [12.96, 14.08, 11.215], [11.735, 13.215, 3.174], [11.609, 12.542, 7.611], [7.085, 6.058, 8.333], [4.036, 3.172, 8.668], [4.129, 10.796, 9.044], [4.949, 8.338, 0.373], [7.7, 11.563, 1.388], [2.267, 6.661, 11.988], [9.141, 6.472, 4.758], [10.152, 4.235, 2.767], [14.533, 7.653, 0.384], [5.994, 8.126, 11.044], [12.381, 4.94, 5.409], [4.702, 11.607, 4.73], [11.992, 8.033, 8.32], [7.921, 11.327, 9.432], [2.139, 13.643, 11.091], [8.641, 0.606, 2.343], [8.982, 10.831, 5.102], [3.913, 5.564, 5.408], [8.621, 2.505, 13.488], [12.838, 6.449, 2.91], [0.134, 3.475, 2.35], [0.395, 5.194, 8.883], [6.112, 0.385, 10.226], [11.5, 3.332, 10.117], [8.684, 5.988, 11.702], [3.38, 0.219, 7.1], [12.044, 5.364, 14.02], [0.476, 3.2, 12.623], [1.705, 8.903, 2.614], [7.992, 13.344, 5.658], [9.314, 13.548, 12.864], [7.431, 2.516, 5.992], [7.574, 3.937, 10.141], [4.255, 1.401, 3.042], [2.829, 7.962, 8.733], [14.65, 10.302, 9.763], [0.774, 1.634, 9.126], [4.832, 3.607, 12.872], [11.237, 10.289, 0.566], [12.123, 1.067, 14.638], [0.009, 12.203, 0.012]]}}, "run_times": ["melt and quench on a learned NEP in LAMMPS, and an anneal on PET-MAD-S 1.6, 6 runs (100 atoms): 744 to 1,467 s each on 4 vCPUs (AMD EPYC, Intel Xeon).", "r²SCAN+rVV10 relaxation in VASP, 6 runs (100 atoms): 514 to 2,162 s each on 16 vCPUs (AMD EPYC, Intel Xeon).", "r²SCAN response to a field in VASP, 3 runs (100 atoms): 1,830 to 5,834 s each on 16 vCPUs (AMD EPYC, Intel Xeon).", "r²SCAN+rVV10 force constants in VASP, 2 runs (100 atoms): 549 to 939 s each on 16 vCPUs (AMD EPYC, Intel Xeon).", "r²SCAN+rVV10 elastic constants in VASP, 6 runs (100 atoms): 1,217 to 2,136 s each on 16 vCPUs (AMD EPYC, Intel Xeon).", "HSE06 levels in VASP, 4 runs (100 atoms): 213 to 440 s each on 16 vCPUs (AMD EPYC, Intel Xeon).", "r²SCAN optical spectrum in VASP, 4 runs (100 atoms): 920 to 1,282 s each on 16 vCPUs (AMD EPYC).", "r²SCAN response to a field in VASP, with no result: 215 s on 16 vCPUs (AMD EPYC)."]}